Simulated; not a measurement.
{"material": "amorphous SiO₂/largely crystalline HfO₂ with an oxide layer of 50% Lu and 50% Mg", "family": "dipole layers between amorphous silica and largely crystalline hafnia", "design": {"dopant": "Mg", "codopant": "Lu", "share": 50}, "added_cations_1e14_per_cm2": {"Lu": 3.63, "Mg": 3.63}, "method": "Learned potentials made this structure. NEP89 quenched the two films, and PET-MAD relaxed them, and then, with every mass set to 25 u, melted the middle of the stack at 5000 K, held it at 3200 K for 4.5 ps, cooled it to 1400 K in 9 ps and then to 100 K, and relaxed it. r²SCAN at 500 eV (PAW, Γ point, dipole correction) then relaxed it for up to 12 steps, towards 0.12 eV/Å. Atoms tagged 0 stayed where the potentials put them, and those tagged 2 moved as one body. The undoped stacks' and crystalline oxides' values were calculated beforehand in the DFT code, with the same PAW files. A threshold shift is the vacuum step of a blank, which is the same stack with a layer of HfO₂, less this stack's.", "check_against_measurements": "This method missed its check: for six elements, differences between mean shifts were 0.32 V off, where 0.25 was allowed and predicting no change gives 0.44. That supports a large change's direction, and not its size. The other quantities are unchecked. No measured shift was compared for Lu.", "limits": "There is no silicon channel, gate metal or fixed charge, and the layer was put at the interface by hand. The potentials have no explicit long-range electrostatics. PET-MAD's energies favour large dipoles more than r²SCAN's do, so it probably exaggerates differences between layers. The slab's free faces can set its gap. The melt's height is fixed by an assumed volume for each oxide, which the added thickness mostly repeats.", "note": "This is one small glass. Its step scatters from glass to glass by 0.6 to 1.2 V, depending on the layer, so only the mean of many is a prediction. A state's shares are as the DFT code divides it among the atoms, and another division would give other shares.", "zero_of_the_shifts": "The blank only adds HfO₂ to HfO₂, which should shift nothing, yet its vacuum step lies 0.26 ± 0.05 V from that of the stack with no layer, for an unknown cause. So the zero of these shifts is unsure by about that much, and those from the blank were mostly more negative than the measured ones.", "threshold_shift_of_all_cells_V": {"mean": -0.289, "standard_error": 0.077, "cells": 128, "mean_from_the_stack_with_no_layer": -0.025}, "r2SCAN": {"vacuum_step_hafnia_less_silica_eV": -2.011, "slab_gap_eV": 3.537, "highest_filled_state_shares": {"O": 0.95, "Si": 0.04, "Hf": 0.0, "Lu": 0.0, "Mg": 0.01}, "lowest_empty_state_shares": {"O": 0.39, "Si": 0.0, "Hf": 0.61, "Lu": 0.0, "Mg": 0.0}, "threshold_shift_V": 1.238, "largest_force_left_eV_per_angstrom": 0.073, "dopants": {"Lu": {"effective_coordination_number": 5.55, "oxygen_bond_angstrom": 2.224, "share_of_its_oxygens_on_Si": 0.48, "share_of_its_oxygens_on_Hf": 0.71}, "Mg": {"effective_coordination_number": 3.56, "oxygen_bond_angstrom": 1.992, "share_of_its_oxygens_on_Si": 0.69, "share_of_its_oxygens_on_Hf": 0.38}}, "Si_O_Si_bridges": 40, "oxygens_on_one_Si": 16, "O_O_bonds": 0}, "structure_from_the_learned_potentials": {"cell_angstrom": [10.5, 10.5, 29.0], "elements": "O O O O O O Si O O O O Si O Si O O O O O O Si Si O O O Si O O Si Si O O Si O O O Si Si O O O Si O Si O Si O O O O O Si Si Si O O Si Si O Si O Si O Si O O O Si O O O Si O O O Hf O O O Hf Hf Hf O O O Hf Hf O O O O O O O O O O O Hf O O Hf O Hf O Hf O O Hf Hf O O Hf O O Hf Hf Hf O O O O O Hf Hf Hf O O O O O O Hf O O O Hf Hf O O Hf Hf O O O Lu O Mg O O Lu O Lu Mg O Mg O Mg O O Lu O", "tags": "100011010110110101000100011010111101001101001011100110001101101100100010121122221211212212122221111112212112212121122112222121111212211211122212111111111111111111", "positions_angstrom": [[8.12, 8.347, 13.451], [0.661, 9.747, 8.259], [6.392, 0.08, 5.994], [7.056, 6.276, 7.884], [3.938, 1.207, 13.921], [6.599, 4.475, 9.772], [3.548, 4.322, 8.506], [0.829, 8.039, 12.731], [1.014, 5.761, 5.636], [2.932, 9.618, 12.77], [4.254, 7.364, 16.621], [2.032, 4.522, 5.935], [5.906, 2.663, 14.46], [6.247, 9.547, 9.966], [0.21, 8.219, 6.141], [8.925, 2.16, 9.576], [8.786, 9.761, 6.984], [3.756, 5.314, 9.721], [6.623, 9.384, 8.408], [3.448, 2.837, 9.153], [7.683, 5.137, 8.814], [4.544, 2.702, 13.591], [4.848, 4.446, 7.536], [6.923, 8.059, 6.058], [3.56, 4.6, 5.283], [10.353, 5.688, 9.492], [1.756, 5.495, 12.718], [0.083, 6.417, 8.047], [1.463, 0.007, 9.412], [8.781, 2.547, 8.008], [4.979, 8.66, 10.518], [7.945, 8.952, 19.309], [1.435, 9.448, 12.294], [4.725, 2.566, 11.985], [0.452, 0.403, 5.88], [9.629, 6.14, 12.854], [10.4, 6.648, 6.437], [6.131, 1.59, 6.561], [0.286, 4.101, 9.727], [4.738, 8.778, 14.642], [1.228, 3.154, 5.486], [8.835, 6.952, 14.054], [7.602, 1.926, 7.12], [0.953, 1.858, 6.447], [0.652, 6.52, 10.624], [5.069, 4.354, 5.93], [8.788, 5.84, 9.793], [3.535, 3.933, 13.959], [10.293, 2.403, 11.778], [2.431, 1.623, 7.056], [10.278, 2.245, 7.501], [9.965, 1.284, 12.887], [10.38, 2.595, 10.186], [3.51, 1.493, 8.248], [5.62, 2.829, 5.609], [5.017, 1.381, 7.715], [7.693, 9.586, 12.5], [3.288, 5.406, 13.275], [8.871, 6.285, 5.951], [0.58, 6.507, 12.244], [0.996, 1.511, 9.73], [7.275, 6.494, 6.292], [8.774, 0.294, 12.497], [3.513, 7.895, 15.281], [2.263, 4.556, 7.547], [8.531, 4.134, 7.876], [4.453, 5.637, 12.183], [10.399, 9.663, 6.813], [6.222, 5.468, 5.537], [3.064, 0.186, 9.058], [7.497, 9.103, 10.969], [7.186, 9.444, 6.873], [5.793, 1.65, 17.983], [4.117, 10.165, 23.705], [2.171, 6.617, 17.769], [9.414, 2.469, 19.663], [9.353, 2.519, 21.703], [7.613, 7.725, 23.659], [7.619, 10.168, 23.708], [5.864, 3.766, 23.287], [4.055, 0.481, 18.284], [7.616, 1.108, 22.182], [9.768, 2.141, 14.209], [4.057, 0.345, 16.287], [4.114, 2.472, 23.654], [0.774, 0.148, 18.174], [4.119, 6.353, 22.181], [9.366, 10.489, 21.894], [3.335, 6.532, 14.426], [4.113, 4.916, 23.713], [2.548, 9.616, 18.783], [2.359, 2.512, 21.702], [0.619, 4.912, 23.717], [9.361, 7.766, 21.702], [5.868, 10.49, 21.89], [0.747, 0.236, 13.124], [9.798, 7.33, 15.247], [5.406, 9.666, 18.968], [4.312, 5.702, 17.891], [3.219, 4.19, 18.564], [8.332, 3.781, 16.452], [5.868, 9.018, 23.28], [5.862, 2.516, 21.699], [2.198, 2.909, 19.548], [7.614, 4.917, 23.717], [9.345, 7.476, 19.456], [5.708, 4.63, 18.998], [0.609, 2.47, 23.658], [9.363, 3.767, 23.292], [5.773, 0.252, 15.13], [5.868, 5.237, 21.897], [0.578, 1.118, 20.035], [7.616, 6.356, 22.187], [0.57, 0.678, 16.219], [7.548, 1.334, 20.079], [2.37, 9.014, 23.28], [0.62, 6.35, 22.185], [7.504, 5.156, 17.896], [0.621, 6.711, 20.131], [2.375, 7.762, 21.695], [7.608, 2.474, 23.66], [4.123, 7.723, 23.653], [9.367, 5.24, 21.905], [2.21, 7.692, 19.361], [4.116, 1.104, 22.18], [6.148, 7.953, 19.608], [6.607, 9.401, 16.368], [7.926, 3.682, 19.207], [9.349, 1.182, 18.042], [0.624, 7.721, 23.652], [6.365, 6.971, 17.918], [2.367, 5.234, 21.895], [9.367, 9.019, 23.285], [5.836, 5.13, 16.462], [7.631, 6.466, 20.1], [0.617, 10.161, 23.71], [9.218, 2.014, 16.078], [6.016, 2.758, 19.611], [6.325, 10.281, 13.148], [2.364, 10.486, 21.891], [0.615, 1.102, 22.184], [2.365, 3.766, 23.287], [4.147, 6.914, 19.71], [5.868, 7.765, 21.695], [9.155, 6.315, 17.882], [7.331, 0.083, 18.058], [7.527, 6.079, 14.529], [4.42, 6.857, 10.648], [5.858, 0.558, 10.304], [2.277, 1.582, 18.06], [4.573, 0.277, 11.885], [0.201, 8.67, 18.299], [2.277, 0.171, 14.94], [5.089, 4.093, 10.838], [2.108, 8.641, 15.564], [6.901, 4.239, 15.075], [4.121, 1.702, 20.016], [0.56, 7.359, 16.654], [0.402, 3.688, 19.326], [1.262, 9.601, 10.711], [6.239, 7.424, 15.76], [7.606, 1.032, 15.864]]}, "structure_after_r2SCAN": {"cell_angstrom": [10.5, 10.5, 29.0], "elements": "O O O O O O Si O O O O Si O Si O O O O O O Si Si O O O Si O O Si Si O O Si O O O Si Si O O O Si O Si O Si O O O O O Si Si Si O O Si Si O Si O Si O Si O O O Si O O O Si O O O Hf O O O Hf Hf Hf O O O Hf Hf O O O O O O O O O O O Hf O O Hf O Hf O Hf O O Hf Hf O O Hf O O Hf Hf Hf O O O O O Hf Hf Hf O O O O O O Hf O O O Hf Hf O O Hf Hf O O O Lu O Mg O O Lu O Lu Mg O Mg O Mg O O Lu O", "tags": "100011010110110101000100011010111101001101001011100110001101101100100010121122221211212212122221111112212112212121122112222121111212211211122212111111111111111111", "positions_angstrom": [[8.393, 8.437, 13.487], [0.661, 9.747, 8.259], [6.392, 0.08, 5.994], [7.056, 6.276, 7.884], [4.202, 1.334, 14.113], [6.565, 4.556, 9.781], [3.548, 4.322, 8.506], [1.125, 8.048, 12.743], [1.014, 5.761, 5.636], [3.099, 9.77, 12.86], [4.492, 7.039, 16.388], [2.032, 4.522, 5.935], [6.154, 2.824, 14.58], [6.321, 9.552, 9.994], [0.21, 8.219, 6.141], [8.94, 2.2, 9.594], [8.786, 9.761, 6.984], [3.761, 5.302, 9.721], [6.623, 9.384, 8.408], [3.448, 2.837, 9.153], [7.683, 5.137, 8.814], [4.782, 2.833, 13.723], [4.848, 4.446, 7.536], [6.923, 8.059, 6.058], [3.56, 4.6, 5.283], [10.364, 5.707, 9.507], [1.954, 5.465, 12.612], [0.083, 6.417, 8.047], [1.474, 0.011, 9.419], [8.781, 2.547, 8.008], [5.138, 8.589, 10.552], [8.223, 9.104, 19.445], [1.613, 9.515, 12.347], [4.921, 2.598, 12.122], [0.452, 0.403, 5.88], [9.886, 6.207, 13.017], [10.4, 6.648, 6.437], [6.131, 1.59, 6.561], [0.311, 4.124, 9.736], [4.995, 8.894, 14.797], [1.228, 3.154, 5.486], [9.13, 7.097, 14.18], [7.602, 1.926, 7.12], [0.953, 1.858, 6.447], [0.65, 6.552, 10.641], [5.069, 4.354, 5.93], [8.793, 5.832, 9.797], [3.769, 4.084, 14.039], [10.421, 2.446, 11.806], [2.431, 1.623, 7.056], [10.278, 2.245, 7.501], [10.145, 1.339, 12.944], [10.409, 2.618, 10.198], [3.51, 1.493, 8.248], [5.62, 2.829, 5.609], [5.017, 1.381, 7.715], [7.888, 9.659, 12.548], [3.486, 5.473, 13.184], [8.871, 6.285, 5.951], [0.777, 6.532, 12.253], [0.99, 1.518, 9.701], [7.275, 6.494, 6.292], [8.961, 0.366, 12.504], [3.774, 7.898, 15.217], [2.263, 4.556, 7.547], [8.531, 4.134, 7.876], [4.67, 5.578, 12.108], [10.399, 9.663, 6.813], [6.222, 5.468, 5.537], [3.064, 0.186, 9.058], [7.605, 9.209, 11.019], [7.186, 9.444, 6.873], [6.07, 1.821, 18.164], [4.409, 10.364, 23.902], [2.547, 6.844, 17.978], [9.705, 2.616, 19.841], [9.646, 2.717, 21.901], [7.906, 7.924, 23.857], [7.911, 10.366, 23.905], [6.157, 3.965, 23.485], [4.34, 0.654, 18.446], [7.908, 1.306, 22.38], [9.946, 2.171, 14.291], [4.333, 0.441, 16.464], [4.407, 2.671, 23.852], [1.067, 0.32, 18.34], [4.412, 6.551, 22.379], [9.658, 10.687, 22.091], [3.467, 6.792, 14.101], [4.406, 5.114, 23.91], [2.839, 9.8, 18.975], [2.652, 2.711, 21.9], [0.912, 5.111, 23.915], [9.654, 7.965, 21.899], [6.16, 10.688, 22.088], [0.904, 0.274, 13.215], [10.098, 7.536, 15.354], [5.684, 9.824, 19.128], [4.588, 5.855, 18.089], [3.498, 4.346, 18.759], [8.704, 3.892, 16.618], [6.161, 9.216, 23.477], [6.154, 2.714, 21.897], [2.488, 3.061, 19.744], [7.907, 5.116, 23.914], [9.634, 7.643, 19.598], [5.985, 4.782, 19.228], [0.902, 2.669, 23.855], [9.656, 3.966, 23.489], [6.043, 0.395, 15.282], [6.16, 5.435, 22.095], [0.862, 1.27, 20.226], [7.908, 6.554, 22.385], [0.898, 0.787, 16.368], [7.841, 1.489, 20.271], [2.662, 9.213, 23.478], [0.912, 6.548, 22.382], [7.771, 5.289, 18.093], [0.905, 6.9, 20.321], [2.668, 7.96, 21.893], [7.901, 2.672, 23.858], [4.416, 7.922, 23.85], [9.66, 5.438, 22.102], [2.503, 7.885, 19.575], [4.408, 1.302, 22.377], [6.432, 8.123, 19.799], [6.874, 9.544, 16.521], [8.213, 3.818, 19.384], [9.652, 1.339, 18.197], [0.917, 7.919, 23.849], [6.505, 7.13, 18.102], [2.66, 5.433, 22.092], [9.659, 9.217, 23.482], [6.241, 5.178, 16.704], [7.919, 6.652, 20.287], [0.91, 10.36, 23.908], [9.518, 2.124, 16.199], [6.303, 2.911, 19.803], [6.568, 10.366, 13.287], [2.656, 10.685, 22.089], [0.907, 1.301, 22.382], [2.658, 3.964, 23.485], [4.428, 7.087, 19.935], [6.161, 7.963, 21.893], [9.368, 6.523, 18.027], [7.61, 0.249, 18.207], [7.835, 6.239, 14.732], [4.778, 6.736, 10.52], [5.886, 0.557, 10.33], [2.56, 1.758, 18.243], [4.797, 0.352, 12.053], [0.512, 8.836, 18.467], [2.556, 0.217, 15.04], [5.098, 4.012, 10.821], [2.426, 8.677, 15.68], [7.238, 4.348, 15.256], [4.408, 1.862, 20.216], [0.916, 7.614, 16.74], [0.693, 3.848, 19.577], [1.345, 9.673, 10.777], [6.532, 7.552, 15.928], [7.858, 1.198, 16.045]]}, "run_times": ["melt and quench of 2 cells with the learned potential PET-MAD, 64 runs (162 atoms): 2,270 to 4,951 s each on 4 vCPUs (AMD EPYC, Intel Xeon).", "r²SCAN relaxation, 128 runs (162 atoms): 87 to 965 s each on 16 vCPUs (AMD EPYC, Intel Xeon).", "HSE06 single point, 4 runs (162 atoms): 624 to 1,263 s each on 16 vCPUs (AMD EPYC, Intel Xeon)."]}